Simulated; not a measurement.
{"formula": "YGe", "space_group": "Cmcm", "property": "optical response and colour of a metal", "method": {"name": "r²SCAN", "program": "dft", "known_error": "In our tests on 21 metals, its reflectance near 633 nm missed the measured one by 4 percentage points in the median, but by 19 to 28 in copper, TiN and AuAl₂, and in an earlier test by 38 in VN."}, "notes": ["The spectrum is that of independent particles, without local fields or spin–orbit coupling. The free electrons' damping isn't calculated, but taken as 0.1 eV. The transitions between bands are smeared by 0.1 eV, and their lifetimes, which would smooth peaks and dips, are left out.", "A reflectance is a flat surface's at normal incidence, and the colour is that of its mirror reflection in daylight. They and ε are means over polarisations. The film is free-standing and has that mean ε, and the sunlight is AM1.5G. The sphere is far smaller than the wavelength, and a value for a range is a mean over photon energy. The dip is the lowest clear local minimum from 390 to 750 nm, and its place is only rough.", "The lowest plasmon is taken as the first energy at which ε₁ rises through zero with an ε₂ under 2, or under 5 if that zero is sharp. The strongest peak of energy loss can lie far higher. Over 8 eV ε₁ often grazes zero, so the plasmon can be many eV wide, and another zero could have counted. Its energy hasn't been tested against measurement."], "values": {"unscreened_plasma_energy_of_free_electrons_eV": 3.86, "least_unscreened_plasma_energy_over_polarisations_eV": 1.99, "polarisation_of_plasmon_and_onset": "along c", "lowest_plasmon_eV": 15.13, "interband_onset_eV": null, "reflectance_percent": {"450 nm": 44, "550 nm": 41, "633 nm": 39, "650 nm": 39}, "permittivity_at_633_nm": {"ε1": 7.7, "ε2": 11}, "dip_in_reflectance": {"wavelength_nm": 660, "reflectance_percent": 38}, "interband_ε2": {"0.5 eV": 8.2, "0.75 eV": 20, "1 eV": 24, "1.25 eV": 16, "1.5 eV": 14, "2 eV": 12, "3 eV": 15, "5 eV": 9.8}, "colour_CIELAB": {"L*": 70, "a*": -2, "b*": -4, "C*": 5}, "sunlight_absorbed_by_an_opaque_piece_percent": 52, "daylight_through_a_10_nm_film_percent": 31, "width_of_hyperbolic_range_eV": 0.46, "absorption_of_a_small_sphere_in_water_um2_per_um3": {"400 to 700 nm": 12, "700 to 1350 nm": 7.7}, "mean_interband_ε2_from_800_to_2500_nm": 18}, "structure": {"cell": {"a": 4.286, "b": 10.728, "c": 3.955}, "sites": [["Y", "4c", 0, 0.1384, 0.25], ["Ge", "4c", 0, 0.4152, 0.25]], "relaxed_in": "r²SCAN", "starting_structure": "a calculated one from the Materials Project"}, "ground_state": {"method": "r²SCAN", "program": "dft", "energy_above_hull_meV_per_atom": 0, "magnetic_order": "none"}, "notes_on_the_results": {"notes": ["The free electrons' plasma energy is 3.86 eV (2.0 along a, 3.0 along b and 5.6 along c). The plasmon is given for light polarised along c, where the crystal conducts best. That polarisation's ε₁ first rises through zero at 1.38 eV, but with an ε₂ of 12 that is too damped to count as a plasmon. The lowest zero that is sharp, or has little loss, is the plasmon at 15.13 eV.", "Up to 8 eV, the mean ε₂ of the transitions between bands has local peaks of 24 at 1.0 eV and 16 at 3.2 eV. For light polarised along c, the ε₂ of the transitions between bands is already over 1 at 0.3 eV, the lowest energy that is looked at, so no onset is given. A clear window, in which it stays under 1 just above the plasmon, is looked for only where the plasmon lies under 5 eV.", "At 633 nm, depending on the polarisation, it reflects 38% along a, 39% along b and 40% along c, a contrast of 2 points.", "The absorption of a small sphere of it in water has no strong, clear peak between 0.5 and 5 eV, but rises to 52 μm² per μm³ by 5 eV. The sphere's plasmon needs ε₁ near −3.5 and a small ε₂.", "From 0.47 eV to 0.93 eV the crystal is hyperbolic: ε₁ is negative for one polarisation and positive for another, and in both larger in size than ε₂. The loss matters least at 0.64 eV, where ε is 20 + 12i along a, 28 + 28i along b and −55 + 16i along c. Its lower end is set by the positive ε₁, where ε is 11 + 11i along a. Its upper end is set by the positive ε₁, where ε is 19 + 20i along a."]}, "run_times": {"this_property": ["r²SCAN single point with independent-particle optics (4 atoms, 640 k-points, 37 empty bands): 6.8 min on 4 vCPUs (AMD EPYC)."]}}